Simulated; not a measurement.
{"formula": "Sr2PtBiN", "space_group": "P4/mmm", "property": "Bader charges", "method": {"name": "r²SCAN+rVV10, with Bader's analysis of the density", "program": "our DFT code", "known_error": "In our tests on over 100 crystals, our DFT code's and VASP's mean charges of an element differed by 0.01 e in the median, and by about 0.3 e at most, in perchlorates, where our DFT code's match a calculation with all the electrons."}, "notes": ["A Bader charge is not an oxidation state: in a salt it's usually smaller, and in an alloy it also counts how the atoms share the space.", "Our own script averages the atoms' charges, and gives any maximum of the density on a bond between two like atoms of a non-metal or metalloid to those atoms.", "Electrons between the atoms, as in an electride, count as an atom's unless the density has a maximum there.", "The values leave out spin–orbit coupling."], "structure": {"cell": {"a": 5.723, "c": 3.774}, "sites": [["Sr", "2e", 0, 0.5, 0.5], ["Pt", "1a", 0, 0, 0], ["Bi", "1c", 0.5, 0.5, 0], ["N", "1b", 0, 0, 0.5]], "relaxed_in": "r²SCAN+rVV10", "starting_structure": "a calculated one from the Alexandria database"}, "values": {"mean_charges_e": {"Sr": 1.42, "Pt": -0.18, "Bi": -1.43, "N": -1.23}, "mean_basin_volumes_Å3": {"Sr": 19.3, "Pt": 27.3, "Bi": 44.1, "N": 13.7}}, "ground_state": {"method": "r²SCAN+rVV10", "program": "our DFT code", "energy_above_hull_meV_per_atom": 55, "magnetic_order": "none"}, "run_times": {"this_property": ["Our DFT code, r²SCAN+rVV10 single point with Bader charges (5 atoms, 648 k-points): 17 s on 4 vCPUs (AMD EPYC)."]}}